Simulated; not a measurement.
{"formula": "AgGaSe2", "space_group": "I-42d", "property": "Seebeck coefficient against doping and temperature", "of": {"carriers": "holes"}, "method": {"name": "Boltzmann equation at a constant relaxation time, on HSE06's bands with spin–orbit coupling, as our own script fitted them to its levels and r²SCAN's", "program": "The DFT code and BoltzTraP2 26.3.1", "known_error": "In our tests on 16 doped crystals with gaps under 1 eV in r²SCAN, it missed 66 measured coefficients by 20 μV/K in the median, and nine in ten by under 70."}, "notes": ["BoltzTraP2 interpolated the bands from 177 k-points that symmetry leaves distinct, and misses further points near the edges by about 3 meV.", "Each mass is that of one parabolic band with as many holes and the same conductivity or Seebeck coefficient.", "The values without an axis are for grains of all orientations side by side.", "While one sign of carrier conducts, the coefficient depends on how the relaxation time changes with energy, and not on its length. The second set of values has scattering in proportion to the density of states, which in doped crystals missed measurements by more, nearly always falling short, and sometimes had the wrong sign.", "Doping only moves the Fermi level in the static crystal's bands, which is crude at 10²¹ per cm³. Phonon drag and polarons are left out, and whether the crystal can be so doped or so heated isn't calculated.", "The remaining notes are on the crystal's structure and ground state.", "r²SCAN puts Cu's and Ag's filled d levels too high, so such a compound's gap is typically 0.6 to 1.1 eV too narrow, and can close."], "values": {"net_doping_per_cm3": [1e+18, 1e+19, 1e+20, 1e+21], "seebeck_coefficient_microvolt_per_K": {"300 K": [436, 250, 118, 56], "600 K": [586, 391, 219, 103], "900 K": [677, 480, 292, 140]}, "seebeck_coefficient_with_scattering_by_density_of_states_microvolt_per_K": {"300 K": [345, 159, 38, 6], "600 K": [466, 272, 103, 16], "900 K": [543, 352, 167, 40]}, "seebeck_coefficient_by_axis_microvolt_per_K": {"a": {"300 K": [466, 276, 128, 55], "600 K": [602, 407, 227, 103], "900 K": [685, 487, 297, 141]}, "c": {"300 K": [404, 219, 100, 59], "600 K": [560, 366, 204, 104], "900 K": [662, 466, 282, 139]}}, "conductivity_over_relaxation_time_1e18_per_ohm_m_s": {"300 K": [0.051, 0.49, 4.0, 27], "600 K": [0.038, 0.38, 3.4, 25], "900 K": [0.03, 0.3, 2.8, 22]}, "conductivity_over_relaxation_time_by_axis_1e18_per_ohm_m_s": {"a": {"300 K": [0.039, 0.4, 3.9, 28], "600 K": [0.035, 0.35, 3.4, 25], "900 K": [0.029, 0.29, 2.8, 22]}, "c": {"300 K": [0.075, 0.68, 4.2, 26], "600 K": [0.044, 0.42, 3.5, 24], "900 K": [0.031, 0.31, 2.8, 21]}}, "undoped_seebeck_coefficient_microvolt_per_K": {"900 K": -564}, "undoped_seebeck_coefficient_with_scattering_by_density_of_states_microvolt_per_K": {"900 K": -763}, "undoped_seebeck_coefficient_by_axis_microvolt_per_K": {"a": {"900 K": -563}, "c": {"900 K": -566}}, "undoped_conductivity_over_relaxation_time_1e18_per_ohm_m_s": {"900 K": 0.00097}, "undoped_conductivity_over_relaxation_time_by_axis_1e18_per_ohm_m_s": {"a": {"900 K": 0.00095}, "c": {"900 K": 0.001}}, "undoped_carriers_of_each_sign_per_cm3": {"900 K": 4500000000000000.0}, "fermi_level_below_the_valence_band_top_eV": {"300 K": [-0.06, 0.0, 0.1, 0.27], "600 K": [-0.2, -0.08, 0.05, 0.25], "900 K": [-0.39, -0.21, -0.02, 0.21]}, "conductivity_mass_in_electron_masses": {"300 K": [0.55, 0.58, 0.71, 1.0], "600 K": [0.74, 0.75, 0.82, 1.1], "900 K": [0.95, 0.95, 1.0, 1.3]}, "seebeck_mass_in_electron_masses": {"300 K": [0.64, 0.68, 0.95, 1.9], "600 K": [1.0, 1.0, 1.2, 1.9], "900 K": [1.4, 1.4, 1.5, 1.8]}, "highest_power_factor_over_relaxation_time_1e10_W_per_m_K2_s": {"300 K": 8.7, "600 K": 27, "900 K": 43}, "doping_at_that_power_factor_per_cm3": {"300 K": 9e+20, "600 K": 9e+20, "900 K": 1e+21}, "seebeck_coefficient_at_that_power_factor_microvolt_per_K": {"300 K": 59, "600 K": 106, "900 K": 142}, "with_a_coefficient_of_at_least_100_microvolt_per_K": {"highest_power_factor_over_relaxation_time_1e10_W_per_m_K2_s": {"300 K": 6.1}, "doping_at_that_power_factor_per_cm3": {"300 K": 2e+20}, "seebeck_coefficient_at_that_power_factor_microvolt_per_K": {"300 K": 100}}, "gap_of_these_bands_eV": 1.37}, "structure": {"cell": {"a": 6.016, "c": 10.995}, "sites": [["Ag", "4a", 0, 0, 0], ["Ga", "4b", 0, 0, 0.5], ["Se", "8d", 0.2823, 0.25, 0.125]], "relaxed_in": "r²SCAN", "starting_structure": "a measured one from the Crystallography Open Database"}, "ground_state": {"method": "r²SCAN", "program": "dft", "energy_above_hull_meV_per_atom": 0, "magnetic_order": "none"}, "notes_on_the_results": {"notes": ["The bands are r²SCAN's, corrected by a fit to HSE06's own levels at 36 k-points. Near the edges the fit misses a point that is left out of it by about 3 meV, on average.", "The bands have a gap of 1.37 eV, against a gap of 0.80 eV in r²SCAN with spin–orbit coupling.", "Within 0.3 eV of their top, the valence bands have maxima at Γ (one valley) and at Γ (one valley, 0.21 eV lower).", "The undoped values hang on the gap, and the coefficient above all on the assumption that electrons and holes have the same relaxation time. At 900 K they hold only for a perfect crystal, since a real one's defects can outnumber so few carriers. At 300 and 600 K the gap is too wide for the sums to give them.", "The highest power factor is sought among the dopings of 10¹⁷ to 10²¹ per cm³ that give the coefficient the carriers' own sign, and leave the Fermi level within 0.5 eV of the gap. At 300 K its coefficient is under 100 μV/K in size, so the carriers' own conduction of heat would leave a poor thermoelectric."]}, "run_times": {"this_property": ["r²SCAN+SOC single point with band energies, 6 runs (8 atoms, 5×5×5 k-mesh): from 19 s (bands at 16 k-points) to 74 s (bands at 71 k-points) on 16 vCPUs, summing to 3.5 min.", "Gaussian-process model of a hybrid's correction to the bands, 3 runs: 1 to 2 s each on 4 vCPUs (AMD EPYC), summing to 5 s.", "HSE06+SOC single point with band energies, 2 runs (8 atoms, 16 k-points, light settings): 3.7 min (bands at 13 k-points) and 9.9 min (bands at 18 k-points) on 16 vCPUs (AMD EPYC).", "BoltzTraP2, band interpolation and Boltzmann transport (8 atoms, 10 bands, 177 irreducible k-points): 11 s on 4 vCPUs (AMD EPYC).", "BoltzTraP2, band interpolation and search for valleys (8 atoms, 10 bands, 177 irreducible k-points): 10 s on 4 vCPUs (AMD EPYC).", "Together these used 4.6 vCPU-hours."]}}